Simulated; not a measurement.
{"formula": "Cs4PoSe", "space_group": "P4/mmm", "property": "refractive index and optical absorption", "method": {"name": "r²SCAN+rVV10 by independent particles, moved to HSE06's gap, without excitons, local fields, phonons or spin–orbit coupling", "program": "dft", "known_error": "In our tests on 54 crystals with direct gaps over 1.2 eV, it missed the refractive index measured below the gap by 3% on average, while Abbe numbers were about a quarter too high, and absorption near the edge was often only half the measured."}, "notes": ["If p, d or f levels of Po form a band edge, spin–orbit coupling mixes them, which can brighten a weak or forbidden transition, though not one that parity forbids.", "The onsets share the error of HSE06's gap. We have no test against measurement on compounds of Po or At, and in our tests on 56 of Tl, Pb or Bi, HSE06 without spin–orbit coupling missed the measured gap by 0.5 eV on average, and was usually too wide.", "The remaining notes are on the crystal's structure and ground state.", "Nearly all the compounds of Po from which the hull is built are copies of like elements' compounds, so a missing competing phase is likelier than usual.", "Without spin–orbit coupling, the gap in r²SCAN+rVV10 of a compound of Pb, Bi or Po can be far wider than the real one, as it is in PbTe and Bi₂Te₃.", "With spin–orbit coupling a gap in r²SCAN+rVV10 is usually too narrow, so it needn't be nearer the real one than the gap without."], "caution": "Some of these results are doubtful; see the notes after them.", "structure": {"cell": {"a": 6.107, "c": 8.79}, "sites": [["Cs", "4i", 0, 0.5, 0.2679], ["Po", "1a", 0, 0, 0], ["Se", "1d", 0.5, 0.5, 0.5]], "relaxed_in": "r²SCAN+rVV10", "starting_structure": "a guess, made by putting other elements into another crystal's structure, with its cell estimated from like compounds, by learned potentials and a fit to DFT's volumes"}, "values": {"refractive_index_at_long_wavelengths": 1.94, "electronic_permittivity": 3.77, "refractive_index_at_589_nm": 2.09, "refractive_index_at_589_nm_by_polarisation": {"across c": 2.08, "along c": 2.09}, "birefringence_at_long_wavelengths": 0.011, "birefringence_at_589_nm": 0.014, "abbe_number": null, "onset_of_direct_absorption_at_1_per_μm_eV": 2.86, "onset_above_band_gap_eV": 0.53, "onset_of_direct_absorption_at_10_per_μm_eV": 3.24, "direct_absorption_at_589_nm_per_μm": 0, "efficiency_of_an_ideal_solar_cell_0.5_μm_thick_by_direct_absorption_percent": 7.3}, "ground_state": {"method": "r²SCAN+rVV10", "program": "dft", "energy_above_hull_meV_per_atom": 32, "magnetic_order": "none"}, "notes_on_the_results": {"notes": ["Every transition is moved up by 0.52 eV, which makes the least direct gap 2.32 eV, as in HSE06. That is also its band gap.", "The transition across r²SCAN+rVV10's least direct gap, at Γ, is weak: its Kane energy 2|p|²/m is 0.19 eV, as a mean over polarisations (0.28 across c and 0.00 along c). That is summed over the 2 transitions within about 0.03 eV of the lowest. The first transition at that point whose mean Kane energy is 1 eV or more lies 0.54 eV higher.", "Direct absorption that is under 1 per μm, but can still matter in a thick piece, begins at the least direct gap of 2.32 eV.", "The polarisations' onsets lie close together: their spread, from where one reaches 1 per μm to where all do, is 0.02 eV.", "Up to 9 eV, the mean ε₂, smoothed by 0.1 eV, has peaks of 4.3 at 3.8 eV, 6.3 at 5.0 eV and 3.9 at 6.9 eV.", "The mean index rises by 0.1492 from 656 to 486 nm, for an Abbe number of 7.3, which doesn't count, since the crystal absorbs at or near those wavelengths.", "Sunlight (AM1.5G) offers 8.6 mA/cm² above the band gap of 2.32 eV, of which a film 500 nm thick on a mirror, with no reflection at its front, absorbs 4.0. With only the radiative loss of a perfect absorber with that gap, a film's efficiency would be 7.3%.", "Spin–orbit coupling, which is left out, narrows the least direct gap by 0.48 eV, and may move the onsets by as much. The absorption at 589 nm could then be much stronger. A solar cell's efficiency could be far from this one."]}, "run_times": {"this_property": ["HSE06 single point with band energies (6 atoms, 32 k-points, bands at 2 k-points): 22 s on 16 vCPUs (AMD EPYC).", "r²SCAN+rVV10 single point with independent-particle optics, 2 runs (6 atoms, 64 k-points): 32 s (1 k-point for the optics, 17 empty bands) and 2.5 min (53 empty bands, k·p interpolation between the k-points) on 4 vCPUs (Intel Xeon).", "Together these used 18 vCPU-minutes."]}}